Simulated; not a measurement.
{"formula": "MnCoAs", "space_group": "Pnma", "property": "relaxed structure and formation energy", "method": {"name": "r²SCAN", "program": "dft", "known_error": "On magnetic metals in our tests, it missed measured formation enthalpies by 0.08 eV per atom and volumes by 2% on average. Its competing phases and elements may have used any of our builds. Put on one zero, their energies agreed within 0.13 meV per atom in nine of ten, but about one magnetic run in fifty ended in another state."}, "notes": ["A learned potential took the relaxation's first steps, and DFT finished it. No distortion of lower symmetry was looked for, except any that an order of spins or orbitals brings, so the crystal may be unstable against one.", "The hull is built from a list of measured and predicted phases of these elements, in the same method. Most of those were relaxed by a learned potential and then loosely by DFT, which in a few left the potential's cell as it was.", "In our tests the cohesive energies of 22 transition metals missed by 0.4 eV per atom on average, and a compound carries its elements' errors in proportion.", "The states at the Fermi level are averaged over about 0.1 eV.", "A real form can lie above another if it is made at high pressure or temperature. DFT can also misrank two forms, as r²SCAN puts rutile above anatase, and hcp Co above bcc.", "r²SCAN puts the magnetic metals Cr, Fe and Co too low in energy beside many of their compounds, so one that has been made can seem unstable, most of all where that element is among its competing phases. In our tests, the formation energies of CoSb, Co₂P, Zr₂Co, HfCo₂, FeGe, FeSi and Cr₃Si lay about 0.1 to 0.2 eV per atom above measured ones, but those of Pt's alloys with Cr or Fe (CrPt₃, FePt, FePt₃ and Fe₃Pt) lay about as far below.", "r²SCAN can give a metal moments that are too large, or that the real one lacks, and can choose the wrong order.", "r²SCAN's large moments on Mn made several metals' volumes over 5% too large in our tests."], "structure": {"cell": {"a": 6.278, "b": 3.668, "c": 6.921}, "sites": [["Mn", "4c", 0.0274, 0.25, 0.1745], ["Co", "4c", 0.1374, 0.25, 0.5628], ["As", "4c", 0.264, 0.25, 0.8757]], "relaxed_in": "r²SCAN", "before_relaxation": {"source": "a calculated one from the Materials Project", "space_group": "Pnma", "cell": {"a": 6.135, "b": 3.623, "c": 6.961}, "sites": [["Mn", "4c", 0.0299, 0.25, 0.1722], ["Co", "4c", 0.1412, 0.25, 0.5643], ["As", "4c", 0.2621, 0.25, 0.8749]]}}, "values": {"formation_energy_eV_per_atom": -0.295, "energy_above_hull_meV_per_atom": 37, "cohesive_energy_eV_per_atom": 3.9, "band_gap_eV": 0.0, "states_at_fermi_level_per_eV_per_atom": 0.26, "unenhanced_sommerfeld_coefficient_mJ_per_K2_per_mol_of_atoms": 0.6, "density_g_per_cm3": 7.87, "volume_Å3_per_atom": 13.28, "magnetic_order": "ferrimagnetic", "kind_of_order_is_decided_in_this_method": true, "net_moment_μB_per_formula_unit": 3.08, "dimensions_of_bonding": 3, "is_polar": false, "nearest_neighbours_Å": {"Co–As": 2.31, "Mn–As": 2.55}, "neighbours": {"Mn": "5 As (1 at 2.55, 2 at 2.61 and 2 at 2.65 Å), 6 Co at 2.77 to 2.95 Å and 2 Mn at 3.05 Å", "Co": "4 As (1 at 2.31, 2 at 2.33 and 1 at 2.38 Å), 2 Co at 2.66 Å and 6 Mn at 2.77 to 2.95 Å [CoAs₄ tetrahedron, angles 100 to 115°]", "As": "4 Co (1 at 2.31, 2 at 2.33 and 1 at 2.38 Å) and 5 Mn (1 at 2.55, 2 at 2.61 and 2 at 2.65 Å)"}, "lowest_mixture_of_other_formulas": [{"formula": "MnAs", "space_group": "P6_3/mmc", "share_of_atoms": 0.667, "formation_energy_eV_per_atom": -0.446, "structure_is_from": "the Materials Project"}, {"formula": "Co", "share_of_atoms": 0.333}], "energy_above_that_mixture_meV_per_atom": 3}, "measured": ["The measured Curie temperature is 350 K (quoted by Bocarsly et al., Chemistry of Materials, 2017)."], "notes_on_the_results": {"notes": ["Through its 5 As, Mn shares edges with 6 Mn and 6 Co, and corners with 8 Mn (Mn–As–Mn 136 to 140°) and 8 Co. Through its 4 As, Co shares edges with 6 Mn and 2 Co, and corners with 8 Mn and 8 Co (Co–As–Co 104 to 128°).", "The formation energy is relative to antiferromagnetic δ-Mn (lower in r²SCAN than its usual form), ferromagnetic fcc Co (lower in r²SCAN than its usual form) and black As (not its usual form).", "The crystal lies 37 meV per atom above another structure of this formula, one built by analogy in space group P4/nmm. That structure has a formation energy of −0.332 eV per atom and 13.8 Å³ per atom, and is listed with 6 atoms in its primitive cell. On its own mesh of k-points, that structure's gap is zero in r²SCAN (a full calculation may find another magnetic order, and a gap that differs by about 1 eV).", "The relaxed crystal is itself among the listed phases, one from the Materials Project, and the Materials Project or the COD lists a sample in its space group.", "It has no gap, as the valence and conduction bands overlap, by at least 0.52 eV."]}, "run_times": {"relaxation_and_ground_state": ["r²SCAN single point, 12 runs (spin-polarised): from 11 s (12 atoms, 60 k-points) to 2.4 min (24 atoms, 160 k-points, light settings) on 4 vCPUs, summing to 13 min.", "r²SCAN relaxation, 2 runs (spin-polarised): 35 s (12 atoms, 240 k-points, 8 steps) and 91 s (24 atoms, 120 k-points, 6 steps) on 16 vCPUs (Intel Xeon).", "r²SCAN relaxation, 2 runs (12 atoms, 250 k-points, spin-polarised): 1.8 min (7 steps) and 5.6 min (8 steps) on 4 vCPUs (Intel Xeon).", "r²SCAN single point, 6 runs (spin-polarised, light settings): from 2.1 min to 4.5 min (both of those: 12 atoms, 300 k-points) on 4 vCPUs, summing to 19 min.", "r²SCAN single point, 3 runs (spin-polarised, light settings): from 2.8 min (24 atoms, 150 k-points) to 12 min (12 atoms, 300 k-points) on 16 vCPUs, summing to 20 min.", "r²SCAN single point with band energies, 4 runs (12 atoms, 588 k-points, spin-polarised): from 74 s (bands at 7 k-points) to 85 s (bands at 254 k-points) on 4 vCPUs, summing to 5.3 min.", "r²SCAN single point with band energies (12 atoms, 588 k-points, bands at 383 k-points, spin-polarised): 25 s on 16 vCPUs (AMD EPYC).", "Together these used 8.9 vCPU-hours."]}}